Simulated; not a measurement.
{"formula": "Co2(TeO3)Cl2", "space_group": "P2_1/m", "property": "electronic permittivity and Born charges", "method": {"name": "HSE06 perturbation theory, with the ions held, on the structure from r²SCAN+U+rVV10 (U = 2.3 eV on Co), in its magnetic order and averaged over that order's domains", "program": "dft", "known_error": "In our tests of HSE06 on 15 magnetic insulators, beside four in which it gave no value or didn't finish, the electronic permittivity was typically 6% from the measured one, and no crystal's mean error was much over 10%, except in two compounds of Eu, whose values were 20 and 51% too high, but no tested crystal was made of layers or chains."}, "notes": ["The indices and the reflectance, at normal incidence, hold well below the gap and above the vibrations, and the polarisability is by Clausius and Mossotti's relation. A single permittivity is a mean over directions, and the single index and the reflectance follow from the mean electronic permittivity. The principal indices are listed lowest first, and the birefringence is their spread.", "Tensors have x along a and y in the plane of a and b, and a Born tensor is that of the atom at its site's listed position, with a row for each direction of the field. An element's sites are numbered in the structure's order.", "The structure's stability wasn't tested in HSE06.", "The values leave out spin–orbit coupling.", "The remaining notes are on the crystal's structure and ground state.", "In our tests on oxides, the gap in r²SCAN with a U missed measured ones by 0.5 eV on average, and was about as often too wide as too narrow.", "r²SCAN+U+rVV10 can choose the wrong magnetic order, or give one to a crystal that really has none."], "structure": {"cell": {"a": 5.077, "b": 6.697, "c": 8.075, "beta": 106.44}, "sites": [["Co", "2a", 0, 0, 0], ["Co", "2e", 0.2557, 0.25, 0.7932], ["Te", "2e", 0.6023, 0.25, 0.2555], ["Cl", "2e", 0.1594, 0.25, 0.4924], ["Cl", "2e", 0.7441, 0.25, 0.7868], ["O", "2e", 0.2575, 0.25, 0.0705], ["O", "4f", 0.2442, 0.5408, 0.8409]], "relaxed_in": "r²SCAN+U+rVV10 (U = 2.3 eV on Co)", "starting_structure": "a calculated one from the Materials Project"}, "values": {"electronic_permittivity": 3.99, "refractive_index": 2.0, "principal_refractive_indices": [1.922, 1.96, 2.104], "birefringence": 0.182, "reflectance_below_the_gap": 0.111, "electronic_polarisability_Å3_per_formula_unit": 15.7, "electronic_permittivity_tensor": [[4.25, 0, 0.31], [0, 3.84, 0], [0.31, 0, 3.87]], "born_charges_e": [{"site": "Co1", "mean": 2.33, "tensor": [[2.71, 0.47, -0.23], [-0.2, 2.27, 0.19], [-0.26, 0.12, 2.03]]}, {"site": "Co2", "mean": 2.38, "tensor": [[2.0, 0, 0.15], [0, 2.74, 0], [-0.14, 0, 2.4]]}, {"site": "Te", "mean": 3.81, "tensor": [[4.23, 0, 1.09], [0, 3.55, 0], [1.28, 0, 3.66]]}, {"site": "Cl1", "mean": -1.41, "tensor": [[-1.52, 0, -0.32], [0, -0.71, 0], [-0.45, 0, -2.0]]}, {"site": "Cl2", "mean": -1.17, "tensor": [[-1.67, 0, -0.28], [0, -1.05, 0], [-0.29, 0, -0.81]]}, {"site": "O1", "mean": -2.15, "tensor": [[-2.31, 0, -1.41], [0, -1.68, 0], [-0.67, 0, -2.46]]}, {"site": "O2", "mean": -1.9, "tensor": [[-1.72, -0.43, 0.5], [-0.82, -2.57, 0.59], [0.27, 0.13, -1.41]]}]}, "ground_state": {"method": "r²SCAN+U+rVV10", "program": "dft", "energy_above_hull_meV_per_atom": 0, "magnetic_order": "antiferromagnetic"}, "notes_on_the_results": {"notes": ["Light that passes straight through the layers has indices of 1.960 and 2.056, which differ by 0.096."]}, "run_times": {"this_property": ["HSE06 single point (32 atoms, 8 k-points, spin-polarised): 14 min on 16 vCPUs (Intel Xeon).", "HSE06 DFPT permittivity and Born charges with their ground state (32 atoms, 8 k-points, further k-points of its own for the field's response, spin-polarised): 33 min on 32 vCPUs (Intel Xeon).", "Together these used 21 vCPU-hours."]}}